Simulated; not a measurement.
{"formula": "Rb2AgVS4", "space_group": "Fddd", "property": "an insulator's gap by self-consistent GW, the same whatever the starting functional", "method": {"name": "QSGW, starting from the crystal as relaxed in r²SCAN+rVV10", "program": "VASP 6.6.1; our DFT code", "as_run": ["QSGW, by VASP on top of our DFT code's G₀W₀, on the structure that r²SCAN+rVV10 relaxed in our DFT code, without spin–orbit coupling or phonons. Starting from HSE06, the levels and orbitals are iterated in both G and the screening."], "by_quantity": ["band gap, least direct gap: QSGW"], "in_general": "Quasiparticle self-consistent GW iterates the levels and orbitals until they reproduce themselves, so it doesn't depend on the starting functional. Its screening lacks the attraction between electrons and holes and is too weak, so its gaps were 0.55 eV wider than measured ones on average over 154 crystals (Großmann and colleagues, 2025). Spin–orbit coupling and phonons, which both narrow gaps, are left out. Our DFT code calculates the first step and VASP the further cycles. Our own scripts extrapolate the first step in plane waves and k-points, add the cycles' change, corrected for their coarse mesh, and interpolate onto denser bands."}, "notes": ["QSGW, by VASP on top of our DFT code's G₀W₀, on the structure that r²SCAN+rVV10 relaxed in our DFT code, without spin–orbit coupling or phonons. Starting from HSE06, the levels and orbitals are iterated in both G and the screening."], "structure": {"origin_choice": 2, "cell": {"a": 5.784, "b": 13.261, "c": 22.892}, "sites": [["Rb", "16g", 0.125, 0.125, 0.4439], ["Ag", "8a", 0.125, 0.125, 0.125], ["V", "8b", 0.125, 0.125, 0.625], ["S", "32h", 0.0796, 0.2773, 0.9309]], "relaxed_in": "r²SCAN+rVV10", "starting_structure": "a measured one from the Crystallography Open Database"}, "values": {"band_gap_by_QSGW_in_eV": 2.98, "least_direct_gap_by_QSGW_in_eV": 3.14}, "notes_on_the_results": {"notes": ["Band gap by QSGW: 2.98 eV, indirect, from a point near k = (0.51, 0, 0.06) to Γ. The least direct gap is 3.14 eV, at a point near k = (0.49, 0, 0.01). Here k is in the reciprocal axes of the conventional cell.", "Between the two edge states HSE06 gives a gap of 2.36 eV, one step of GW from it gives 2.93 and QSGW gives 2.98."], "on_the_method": {"caveats": ["The numerical error is about ±0.22 eV, its largest part from the wide broadening with which the cycles were run."], "uncertainty_of_the_calculation": {"band gap": "0.22 eV"}}}, "run_times": {"this_calculation": ["Our DFT code, G₀W₀@HSE06 quasiparticle energies with their ground state, 2 runs (16 atoms, 1,071 bands, 100 eV screening cutoff): 41 s (9 k-points) and 81 s (15 k-points) on 16 vCPUs.", "Our DFT code, G₀W₀@r²SCAN quasiparticle energies with their ground state, 2 runs (16 atoms, 3 k-points): 23 s (1,071 bands, 100 eV screening cutoff) and 43 s (1,146 bands, 105 eV screening cutoff) on 4 vCPUs (AMD EPYC).", "Our DFT code, G₀W₀@r²SCAN quasiparticle energies with their ground state (16 atoms, 3 k-points, 2,187 bands, 165 eV screening cutoff): 44 s on 16 vCPUs (Intel Xeon).", "Our DFT code, G₀W₀@r²SCAN quasiparticle energies with their ground state (16 atoms, 3 k-points, 4,253 bands, 260 eV screening cutoff): 84 s on 60 vCPUs (AMD EPYC).", "Our DFT code, r²SCAN+rVV10 single point with band energies (16 atoms, 20 k-points, bands at 5 k-points): 13 s on 4 vCPUs (AMD EPYC)."]}}